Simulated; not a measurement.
{"formula": "V3S", "space_group": "P4_2/nbc", "property": "shifts of the vibrations at Γ with pressure", "method": {"name": "harmonic modes at Γ, from force constants by perturbation theory in r²SCAN, in cells with 2% less and more volume, with the shape and atoms relaxed", "program": "The DFT code, with our own scripts for the modes and their slopes", "known_error": "In our only test on a metal, Sb, the slope was nearly twice the measured one, while in 14 insulators without moments, half of 62 measured slopes, all under 10 cm⁻¹ per GPa, were met within 0.4."}, "notes": ["A Grüneisen parameter is −d ln ν/d ln V, and a slope is that times the frequency over the bulk modulus, both at zero pressure and 0 K.", "Under 50 cm⁻¹ neither a Grüneisen parameter nor a slope counts as a value, since a small error in the forces can change them much.", "In our tests, two codes' Grüneisen parameters differed by up to 0.15 for lines above 170 cm⁻¹, and mostly by up to 0.4 for those from 90 to 150, and none under 90 was compared. For a line near 90 cm⁻¹ that pressure softens fast, they were −5.9 and −4.4.", "In our tests on 20 non-magnetic metals in r²SCAN, 1.5 times the k-points along each axis changed the highest line's Grüneisen parameter by 3% or less in 18, and by 10 and 14% in the other two.", "The k-points can move a metal's low modes far: in our tests a denser mesh raised one by half in one metal, and made a large imaginary one real in another."], "caution": "Some of these results are doubtful; see the notes after them.", "values": {"highest_mode_slope_cm-1_per_GPa": 3.6, "highest_mode_gruneisen_parameter": 1.68, "least_gruneisen_parameter_of_modes_from_50_cm-1": 1.0, "modes": [{"frequency_cm-1": 24, "symmetry": "A2g", "allowed_in": "neither Raman nor infrared", "gruneisen_parameter": null, "slope_cm-1_per_GPa": null, "kinetic_energy_and_motion": "V 65%, S 35%"}, {"frequency_cm-1": 130, "symmetry": "Eu", "allowed_in": "infrared", "gruneisen_parameter": 1.5, "slope_cm-1_per_GPa": 0.9, "kinetic_energy_and_motion": "V 95%"}, {"frequency_cm-1": 133, "symmetry": "A2g", "allowed_in": "neither Raman nor infrared", "gruneisen_parameter": 1.6, "slope_cm-1_per_GPa": 1.0, "kinetic_energy_and_motion": "V 87%"}, {"frequency_cm-1": 141, "symmetry": "A2u", "allowed_in": "infrared", "gruneisen_parameter": 1.7, "slope_cm-1_per_GPa": 1.1, "kinetic_energy_and_motion": "V 85%"}, {"frequency_cm-1": 147, "symmetry": "Eg", "allowed_in": "Raman", "gruneisen_parameter": 1.9, "slope_cm-1_per_GPa": 1.3, "kinetic_energy_and_motion": "V 83%, S 17%"}, {"frequency_cm-1": 158, "symmetry": "B2g", "allowed_in": "Raman", "gruneisen_parameter": 1.4, "slope_cm-1_per_GPa": 1.1, "kinetic_energy_and_motion": "V 70%, S 30%"}, {"frequency_cm-1": 158, "symmetry": "Eg", "allowed_in": "Raman", "gruneisen_parameter": 1.0, "slope_cm-1_per_GPa": 0.8, "kinetic_energy_and_motion": "V 73%, S 27%"}, {"frequency_cm-1": 159, "symmetry": "B2u", "allowed_in": "neither Raman nor infrared", "gruneisen_parameter": 1.4, "slope_cm-1_per_GPa": 1.0, "kinetic_energy_and_motion": "V 91%"}, {"frequency_cm-1": 163, "symmetry": "A2u", "allowed_in": "infrared", "gruneisen_parameter": 1.8, "slope_cm-1_per_GPa": 1.4, "kinetic_energy_and_motion": "V 55%, S 45%"}, {"frequency_cm-1": 164, "symmetry": "B1u", "allowed_in": "neither Raman nor infrared", "gruneisen_parameter": 1.5, "slope_cm-1_per_GPa": 1.2, "kinetic_energy_and_motion": "V 99%"}, {"frequency_cm-1": 164, "symmetry": "Eu", "allowed_in": "infrared", "gruneisen_parameter": 1.2, "slope_cm-1_per_GPa": 0.9, "kinetic_energy_and_motion": "V 74%, S 26%"}, {"frequency_cm-1": 175, "symmetry": "Eu", "allowed_in": "infrared", "gruneisen_parameter": 1.8, "slope_cm-1_per_GPa": 1.5, "kinetic_energy_and_motion": "V 85%"}, {"frequency_cm-1": 181, "symmetry": "Eg", "allowed_in": "Raman", "gruneisen_parameter": 1.39, "slope_cm-1_per_GPa": 1.2, "kinetic_energy_and_motion": "V 98%"}, {"frequency_cm-1": 182, "symmetry": "B1g", "allowed_in": "Raman", "gruneisen_parameter": 1.37, "slope_cm-1_per_GPa": 1.2, "kinetic_energy_and_motion": "V 79%, S 21%"}, {"frequency_cm-1": 192, "symmetry": "A2u", "allowed_in": "infrared", "gruneisen_parameter": 1.64, "slope_cm-1_per_GPa": 1.5, "kinetic_energy_and_motion": "V 91%"}, {"frequency_cm-1": 192, "symmetry": "A1u", "allowed_in": "neither Raman nor infrared", "gruneisen_parameter": 1.56, "slope_cm-1_per_GPa": 1.4, "kinetic_energy_and_motion": "V 99%"}, {"frequency_cm-1": 198, "symmetry": "Eg", "allowed_in": "Raman", "gruneisen_parameter": 1.66, "slope_cm-1_per_GPa": 1.5, "kinetic_energy_and_motion": "V 77%, S 23%"}, {"frequency_cm-1": 199, "symmetry": "A2g", "allowed_in": "neither Raman nor infrared", "gruneisen_parameter": 1.46, "slope_cm-1_per_GPa": 1.4, "kinetic_energy_and_motion": "V 72%, S 28%"}, {"frequency_cm-1": 202, "symmetry": "B1g", "allowed_in": "Raman", "gruneisen_parameter": 1.46, "slope_cm-1_per_GPa": 1.4, "kinetic_energy_and_motion": "V 89%"}, {"frequency_cm-1": 202, "symmetry": "B2g", "allowed_in": "Raman", "gruneisen_parameter": 1.44, "slope_cm-1_per_GPa": 1.4, "kinetic_energy_and_motion": "V 79%, S 21%"}, {"frequency_cm-1": 204, "symmetry": "B2u", "allowed_in": "neither Raman nor infrared", "gruneisen_parameter": 1.2, "slope_cm-1_per_GPa": 1.1, "kinetic_energy_and_motion": "V 53%, S 47%"}, {"frequency_cm-1": 205, "symmetry": "A1g", "allowed_in": "Raman", "gruneisen_parameter": 1.09, "slope_cm-1_per_GPa": 1.0, "kinetic_energy_and_motion": "V 98%"}, {"frequency_cm-1": 221, "symmetry": "Eg", "allowed_in": "Raman", "gruneisen_parameter": 1.77, "slope_cm-1_per_GPa": 1.8, "kinetic_energy_and_motion": "V 92%"}, {"frequency_cm-1": 222, "symmetry": "Eu", "allowed_in": "infrared", "gruneisen_parameter": 1.78, "slope_cm-1_per_GPa": 1.8, "kinetic_energy_and_motion": "V 87%"}, {"frequency_cm-1": 229, "symmetry": "B1u", "allowed_in": "neither Raman nor infrared", "gruneisen_parameter": 2.07, "slope_cm-1_per_GPa": 2.2, "kinetic_energy_and_motion": "V 97%"}, {"frequency_cm-1": 231, "symmetry": "Eg", "allowed_in": "Raman", "gruneisen_parameter": 1.77, "slope_cm-1_per_GPa": 1.9, "kinetic_energy_and_motion": "V 93%"}, {"frequency_cm-1": 237, "symmetry": "Eu", "allowed_in": "infrared", "gruneisen_parameter": 1.82, "slope_cm-1_per_GPa": 2.0, "kinetic_energy_and_motion": "V 94%"}, {"frequency_cm-1": 238, "symmetry": "B2u", "allowed_in": "neither Raman nor infrared", "gruneisen_parameter": 1.85, "slope_cm-1_per_GPa": 2.1, "kinetic_energy_and_motion": "V 92%"}, {"frequency_cm-1": 246, "symmetry": "A2u", "allowed_in": "infrared", "gruneisen_parameter": 2.29, "slope_cm-1_per_GPa": 2.6, "kinetic_energy_and_motion": "V 98%"}, {"frequency_cm-1": 247, "symmetry": "A2g", "allowed_in": "neither Raman nor infrared", "gruneisen_parameter": 2.38, "slope_cm-1_per_GPa": 2.8, "kinetic_energy_and_motion": "V 99%"}, {"frequency_cm-1": 248, "symmetry": "B1u", "allowed_in": "neither Raman nor infrared", "gruneisen_parameter": 1.59, "slope_cm-1_per_GPa": 1.8, "kinetic_energy_and_motion": "V 69%, S 31%"}, {"frequency_cm-1": 251, "symmetry": "B2g", "allowed_in": "Raman", "gruneisen_parameter": 1.6, "slope_cm-1_per_GPa": 1.9, "kinetic_energy_and_motion": "V 97%"}, {"frequency_cm-1": 252, "symmetry": "Eu", "allowed_in": "infrared", "gruneisen_parameter": 1.58, "slope_cm-1_per_GPa": 1.9, "kinetic_energy_and_motion": "V 87%"}, {"frequency_cm-1": 253, "symmetry": "Eg", "allowed_in": "Raman", "gruneisen_parameter": 1.51, "slope_cm-1_per_GPa": 1.8, "kinetic_energy_and_motion": "V 89%"}, {"frequency_cm-1": 253, "symmetry": "A1u", "allowed_in": "neither Raman nor infrared", "gruneisen_parameter": 1.69, "slope_cm-1_per_GPa": 2.0, "kinetic_energy_and_motion": "V 82%, S 18%"}, {"frequency_cm-1": 256, "symmetry": "A2g", "allowed_in": "neither Raman nor infrared", "gruneisen_parameter": 1.9, "slope_cm-1_per_GPa": 2.3, "kinetic_energy_and_motion": "V 89%"}, {"frequency_cm-1": 259, "symmetry": "Eu", "allowed_in": "infrared", "gruneisen_parameter": 2.05, "slope_cm-1_per_GPa": 2.5, "kinetic_energy_and_motion": "V 98%"}, {"frequency_cm-1": 263, "symmetry": "A2u", "allowed_in": "infrared", "gruneisen_parameter": 1.64, "slope_cm-1_per_GPa": 2.0, "kinetic_energy_and_motion": "V 97%"}, {"frequency_cm-1": 263, "symmetry": "Eg", "allowed_in": "Raman", "gruneisen_parameter": 1.77, "slope_cm-1_per_GPa": 2.2, "kinetic_energy_and_motion": "V 92%"}, {"frequency_cm-1": 274, "symmetry": "A1g", "allowed_in": "Raman", "gruneisen_parameter": 1.95, "slope_cm-1_per_GPa": 2.5, "kinetic_energy_and_motion": "V 97%"}, {"frequency_cm-1": 274, "symmetry": "B1u", "allowed_in": "neither Raman nor infrared", "gruneisen_parameter": 1.78, "slope_cm-1_per_GPa": 2.3, "kinetic_energy_and_motion": "V 100%"}, {"frequency_cm-1": 277, "symmetry": "B1g", "allowed_in": "Raman", "gruneisen_parameter": 1.81, "slope_cm-1_per_GPa": 2.3, "kinetic_energy_and_motion": "V 95%"}, {"frequency_cm-1": 278, "symmetry": "B2g", "allowed_in": "Raman", "gruneisen_parameter": 1.9, "slope_cm-1_per_GPa": 2.5, "kinetic_energy_and_motion": "V 86%"}, {"frequency_cm-1": 280, "symmetry": "B2u", "allowed_in": "neither Raman nor infrared", "gruneisen_parameter": 2.09, "slope_cm-1_per_GPa": 2.7, "kinetic_energy_and_motion": "V 79%, S 21%"}, {"frequency_cm-1": 281, "symmetry": "Eu", "allowed_in": "infrared", "gruneisen_parameter": 1.71, "slope_cm-1_per_GPa": 2.2, "kinetic_energy_and_motion": "V 98%"}, {"frequency_cm-1": 283, "symmetry": "A2g", "allowed_in": "neither Raman nor infrared", "gruneisen_parameter": 1.52, "slope_cm-1_per_GPa": 2.0, "kinetic_energy_and_motion": "V 94%"}, {"frequency_cm-1": 293, "symmetry": "Eg", "allowed_in": "Raman", "gruneisen_parameter": 1.82, "slope_cm-1_per_GPa": 2.5, "kinetic_energy_and_motion": "V 88%"}, {"frequency_cm-1": 295, "symmetry": "B1g", "allowed_in": "Raman", "gruneisen_parameter": 2.05, "slope_cm-1_per_GPa": 2.8, "kinetic_energy_and_motion": "V 99%"}, {"frequency_cm-1": 297, "symmetry": "B1u", "allowed_in": "neither Raman nor infrared", "gruneisen_parameter": 1.98, "slope_cm-1_per_GPa": 2.8, "kinetic_energy_and_motion": "V 100%"}, {"frequency_cm-1": 300, "symmetry": "A1u", "allowed_in": "neither Raman nor infrared", "gruneisen_parameter": 1.92, "slope_cm-1_per_GPa": 2.7, "kinetic_energy_and_motion": "V 100%"}, {"frequency_cm-1": 316, "symmetry": "B1g", "allowed_in": "Raman", "gruneisen_parameter": 1.6, "slope_cm-1_per_GPa": 2.4, "kinetic_energy_and_motion": "V 97%"}, {"frequency_cm-1": 318, "symmetry": "A1g", "allowed_in": "Raman", "gruneisen_parameter": 1.89, "slope_cm-1_per_GPa": 2.8, "kinetic_energy_and_motion": "V 99%"}, {"frequency_cm-1": 318, "symmetry": "B2g", "allowed_in": "Raman", "gruneisen_parameter": 2.17, "slope_cm-1_per_GPa": 3.2, "kinetic_energy_and_motion": "S 55%, V 45%; stretches V–S"}, {"frequency_cm-1": 324, "symmetry": "B2u", "allowed_in": "neither Raman nor infrared", "gruneisen_parameter": 2.06, "slope_cm-1_per_GPa": 3.1, "kinetic_energy_and_motion": "V 65%, S 35%; stretches V–S"}, {"frequency_cm-1": 331, "symmetry": "Eu", "allowed_in": "infrared", "gruneisen_parameter": 2.02, "slope_cm-1_per_GPa": 3.1, "kinetic_energy_and_motion": "S 58%, V 42%; stretches V–S"}, {"frequency_cm-1": 334, "symmetry": "Eg", "allowed_in": "Raman", "gruneisen_parameter": 1.99, "slope_cm-1_per_GPa": 3.1, "kinetic_energy_and_motion": "V 51%, S 49%; stretches V–S"}, {"frequency_cm-1": 367, "symmetry": "A2u", "allowed_in": "infrared", "gruneisen_parameter": 1.93, "slope_cm-1_per_GPa": 3.3, "kinetic_energy_and_motion": "V 57%, S 43%; stretches V–S"}, {"frequency_cm-1": 369, "symmetry": "A2g", "allowed_in": "neither Raman nor infrared", "gruneisen_parameter": 1.95, "slope_cm-1_per_GPa": 3.4, "kinetic_energy_and_motion": "V 59%, S 41%; stretches V–S"}, {"frequency_cm-1": 391, "symmetry": "A1u", "allowed_in": "neither Raman nor infrared", "gruneisen_parameter": 1.97, "slope_cm-1_per_GPa": 3.6, "kinetic_energy_and_motion": "S 80%, V 20%; stretches V–S"}, {"frequency_cm-1": 392, "symmetry": "A1g", "allowed_in": "Raman", "gruneisen_parameter": 2.01, "slope_cm-1_per_GPa": 3.7, "kinetic_energy_and_motion": "S 94%; stretches V–S"}, {"frequency_cm-1": 420, "symmetry": "B2u", "allowed_in": "neither Raman nor infrared", "gruneisen_parameter": 1.78, "slope_cm-1_per_GPa": 3.5, "kinetic_energy_and_motion": "S 81%, V 19%; stretches V–S"}, {"frequency_cm-1": 422, "symmetry": "Eu", "allowed_in": "infrared", "gruneisen_parameter": 1.84, "slope_cm-1_per_GPa": 3.6, "kinetic_energy_and_motion": "S 71%, V 29%; stretches V–S"}, {"frequency_cm-1": 423, "symmetry": "B2g", "allowed_in": "Raman", "gruneisen_parameter": 1.7, "slope_cm-1_per_GPa": 3.4, "kinetic_energy_and_motion": "S 77%, V 23%; stretches V–S"}, {"frequency_cm-1": 428, "symmetry": "Eg", "allowed_in": "Raman", "gruneisen_parameter": 1.86, "slope_cm-1_per_GPa": 3.7, "kinetic_energy_and_motion": "S 68%, V 32%; stretches V–S"}, {"frequency_cm-1": 434, "symmetry": "B1g", "allowed_in": "Raman", "gruneisen_parameter": 1.88, "slope_cm-1_per_GPa": 3.8, "kinetic_energy_and_motion": "S 59%, V 41%; stretches V–S"}, {"frequency_cm-1": 438, "symmetry": "Eu", "allowed_in": "infrared", "gruneisen_parameter": 1.8, "slope_cm-1_per_GPa": 3.7, "kinetic_energy_and_motion": "S 71%, V 29%; stretches V–S"}, {"frequency_cm-1": 440, "symmetry": "B1u", "allowed_in": "neither Raman nor infrared", "gruneisen_parameter": 1.82, "slope_cm-1_per_GPa": 3.7, "kinetic_energy_and_motion": "S 65%, V 35%; stretches V–S"}, {"frequency_cm-1": 446, "symmetry": "Eg", "allowed_in": "Raman", "gruneisen_parameter": 1.71, "slope_cm-1_per_GPa": 3.6, "kinetic_energy_and_motion": "S 67%, V 33%; stretches V–S"}, {"frequency_cm-1": 448, "symmetry": "A2u", "allowed_in": "infrared", "gruneisen_parameter": 1.75, "slope_cm-1_per_GPa": 3.7, "kinetic_energy_and_motion": "S 65%, V 35%; stretches V–S"}, {"frequency_cm-1": 459, "symmetry": "A2g", "allowed_in": "neither Raman nor infrared", "gruneisen_parameter": 1.68, "slope_cm-1_per_GPa": 3.6, "kinetic_energy_and_motion": "S 65%, V 35%; stretches V–S"}], "bulk_modulus_GPa": 214, "percent_change_of_axes_for_1_percent_of_volume": {"a": 0.35, "c": 0.29}}, "structure": {"origin_choice": 2, "cell": {"a": 9.277, "c": 4.624}, "sites": [["V", "8h", 0.6026, 0.25, 0], ["V", "8j", 0.0471, 0.0471, 0.25], ["V", "8j", 0.6603, 0.6603, 0.25], ["S", "8i", 0.541, 0.25, 0.5]], "relaxed_in": "r²SCAN", "starting_structure": "a calculated one from the Materials Project"}, "ground_state": {"method": "r²SCAN", "program": "dft", "energy_above_hull_meV_per_atom": 32, "magnetic_order": "none"}, "notes_on_the_results": {"notes": ["If it's really a metal, free electrons largely hide the infrared lines.", "A separate calculation of its harmonic spectrum, by frozen waves, found no imaginary mode at its own wavevectors."]}, "run_times": {"this_property": ["r²SCAN relaxation in a fixed cell, 5 runs (32 atoms, 216 k-points): from 29 s (2 steps) to 47 s (3 steps) on 16 vCPUs (AMD EPYC), summing to 3.5 min.", "r²SCAN DFPT Γ-point phonons with their ground state, 3 runs (32 atoms, 216 k-points): 2.4 h each on 16 vCPUs (AMD EPYC), summing to 7.2 h.", "Together these used 116 vCPU-hours."]}}